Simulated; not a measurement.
{"formula": "V6CoSn", "space_group": "Pm-3", "property": "magnetic ground state among collinear orders", "method": {"name": "r²SCAN", "program": "dft", "known_error": "On metals of V to Ni other than oxides and halides in our tests, it told rightly whether a magnet has a net moment or is an antiferromagnet in 82 of 96, made strong magnets' net moments 14% too large on average, and gave moments to 13 of 22 that have no magnetic order. Its competing phases and elements may have used any of our builds. Put on one zero, their energies agreed within 0.13 meV per atom in nine of ten, but about one magnetic run in fifty ended in another state."}, "notes": ["The moments are spins alone, and a site's is that within a sphere whose radius is about 0.4 of its atom's shortest bond.", "The values with spin–orbit coupling rest on a further run, with no atom moved and the spins started along c. All the others leave it out.", "r²SCAN puts the magnetic metals Cr, Fe and Co too low in energy beside many of their compounds, so one that has been made can seem unstable, most of all where that element is among its competing phases.", "Plain r²SCAN's moments in the antiferromagnetic metals that we tested were about right where the measured ones are large, but 1 to 2 μB too high where those are about 2 μB or less. Plain r²SCAN also gives moments, small or large, to many metals that have no magnetic order."], "caution": "Some of these results are doubtful; see the notes after them.", "values": {"magnetic_order": "antiferromagnetic", "kind_of_order_is_decided_in_this_method": true, "net_moment_μB_per_formula_unit": 0.0, "site_moments_μB": {"V": [0.36, -0.36, 0.28, -0.28, 0.0], "Co": [1.34, -1.34]}, "with_spin_orbit": {"sizes_of_spin_moments_μB": {"V": {"from": 0.0, "to": 0.35}, "Co": 1.34}, "net_spin_moment_μB_per_formula_unit": 0.0}, "without_it_on_the_same_k_points": {"sizes_of_spin_moments_μB": {"V": {"from": 0.1, "to": 0.38}, "Co": 1.34}, "net_spin_moment_μB_per_formula_unit": 0.44}, "list_of_orders": [{"order": "the ground state's order (spins opposed in 1/3 of the Co–Co pairs at 4.79 Å)", "energy_meV_per_magnetic_atom": -32}, {"order": "parallel spins", "energy_meV_per_magnetic_atom": 0}, {"order": "spins opposed in all of the Co–Co pairs at 4.79 Å", "energy_meV_per_magnetic_atom": 24}, {"order": "no moments", "energy_meV_per_magnetic_atom": 55}]}, "structure": {"cell": {"a": 4.796}, "sites": [["V", "6f", 0.2343, 0, 0.5], ["Co", "1a", 0, 0, 0], ["Sn", "1b", 0.5, 0.5, 0.5]], "relaxed_in": "r²SCAN", "starting_structure": "a calculated one from the Open Quantum Materials Database"}, "ground_state": {"method": "r²SCAN", "program": "dft", "energy_above_hull_meV_per_atom": 110}, "notes_on_the_results": {"notes": ["By their coarse meshes of k-points, the list's energies can be several meV off.", "Spins are opposed in 1/3 of the Co–Co pairs at 4.80 Å and in 2/3 at 6.78 Å. The spins form alternating (100) layers, 4.8 Å apart.", "This is the lowest state found from 14 collinear starts. The list's distances and energies, per Co, are from rougher runs with fewer k-points, on the structure relaxed from parallel spins. With the two compared states relaxed and with the full k-points, this state lies 35 meV per Co below parallel spins.", "In its magnetic order, a distortion strains the crystal by up to 0.5% and shifts atoms by up to 0.01 Å, which is averaged out in the structure that is given."]}}